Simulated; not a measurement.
{"title": "Ag dissolved in AuAl₂", "series": ["Ag in intermetallic compounds, on a host atom's site", "Guests in AuAl₂, on the Al site", "Guests in AuAl₂, on the Au site"], "method": "Plane-wave PAW DFT in our DFT code, in a neutral periodic cell of the ideal crystal, of fixed size, at 0 K, with no zero-point energy or spin–orbit coupling. The learned potential PET-MAD-S 1.6 proposed starting structures, and gives none of the values. r²SCAN relaxed them with quicker settings: a 2×2×2 k-mesh, a smearing of 0.2 eV, coarser grids, larger cores for a host's late metals, and plane waves that fade out around 390 eV. r²SCAN's energies are single points at those structures, on a 6×6×6 mesh (interpolated from a coarser one) with that cutoff at 450 eV and a search for lower electronic and magnetic states, and are extrapolated from a smearing of 0.1 eV to none. PBEsol, RPBE and optB86b-vdW gave single points on the coarse mesh, with spin only where r²SCAN has moments and with those structures stretched to each one's own lattice, and take r²SCAN's correction for the mesh.", "definitions": "A solution energy is that of putting one guest atom in the crystal, and is positive where that costs energy. The guest comes from face-centred cubic Ag. A removed host atom goes to a reservoir at either of two limits. Each is where the host meets that pure element (face-centred cubic Au; face-centred cubic Al) or, if that comes first, where the other element's vacancies cost nothing. Each method has its own limits, which are named as in r²SCAN. These are outer bounds, which ignore antisites, the host's other compounds and any that the guest would form. A relaxation volume is by how much the defect would swell a free crystal, from the cell's pressure. The strain energy is roughly what that swelling would take off the solution energy, and hasn't been taken off. A route's highest saddle includes the making of any vacancy, and so is its activation energy in equilibrium, along its easiest direction. Routes and sites that aren't listed aren't compared, and may be lower.", "known_errors": "These solution energies haven't been checked against measurements. In compounds, activation energies were on average 51% off the measured ones, and 9 of 10 were too high. That misses our mark for the values. In tests, a final mesh 1.6 times as dense moved 9 solution energies by 0.03 eV on average (0.9% of their size, and 0.06 eV at most). Cells of twice the size moved 15 solution energies by 0.05 eV on average (1.4% of their size, and 0.19 eV at most). VASP in our DFT code's place moved 9 solution energies by 0.01 eV on average (0.3% of their size, and 0.03 eV at most).", "host": {"name": "AuAl₂", "structure": "fluorite", "space_group": "Fm-3m (225)", "r²SCAN lattice constants, Å": [6.012, 6.012, 6.012], "r²SCAN bulk modulus, GPa": 118, "supercell": "96 sites, at least 12.02 Å from their images", "formation energy, eV per atom": {"r²SCAN": -0.48, "PBEsol": -0.45, "RPBE": -0.42, "optB86b-vdW": -0.44}, "r²SCAN mean Bader charges, e": {"Au": -3.81, "Al": 1.9}, "r²SCAN chemical potentials, in eV from the pure elements'": {"Au-rich": {"Au": 0.0, "Al": -0.73}, "Al-rich": {"Au": -1.45, "Al": 0.0}}}, "sites": {"on the Au site": {"solution energy, eV": {"against pure Au": {"r²SCAN": 1.48, "PBEsol": 1.29, "RPBE": 1.33, "optB86b-vdW": 1.29}, "Au-rich": {"r²SCAN": 1.48, "PBEsol": 1.29, "RPBE": 1.33, "optB86b-vdW": 1.29}, "Al-rich": {"r²SCAN": 0.03, "PBEsol": -0.07, "RPBE": 0.08, "optB86b-vdW": -0.03}}, "agreement": "r²SCAN, PBEsol, RPBE and optB86b-vdW put its value against pure Au from 1.29 to 1.48 eV, a spread of 13% of r²SCAN's value.", "in r²SCAN": {"guest's nearest atoms' distances, Å": {"Al": [2.61, 2.61, 2.61, 2.61, 2.61, 2.61, 2.61, 2.61]}, "guest's Bader charge, e": -3.04, "guest's Bader volume, Å³": 34.3, "guest's moment, μB": 0.0, "relaxation volume, Å³": 0.9, "those distances in the perfect crystal, Å": {"Al": [2.6, 2.6, 2.6, 2.6, 2.6, 2.6, 2.6, 2.6]}, "guest's distance from the site, Å": 0.0, "largest move of a host atom, Å": 0.01, "strain energy of the fixed cell, eV": 0.0, "atoms around the guest (x y z from it, Å)": "Al 1.51 1.51 1.51; Al -1.51 1.51 1.51; Al 1.51 1.51 -1.51; Al -1.51 -1.51 1.51; Al -1.51 1.51 -1.51; Al -1.51 -1.51 -1.51; Al 1.51 -1.51 -1.51; Al 1.51 -1.51 1.51"}}, "on the Al site": {"solution energy, eV": {"against pure Al": {"r²SCAN": 1.18, "PBEsol": 0.97, "RPBE": 0.83, "optB86b-vdW": 0.94}, "Au-rich": {"r²SCAN": 0.46, "PBEsol": 0.29, "RPBE": 0.21, "optB86b-vdW": 0.28}, "Al-rich": {"r²SCAN": 1.18, "PBEsol": 0.97, "RPBE": 0.83, "optB86b-vdW": 0.94}}, "agreement": "r²SCAN, PBEsol, RPBE and optB86b-vdW put its value against pure Al from 0.83 to 1.18 eV, a spread of 30% of r²SCAN's value.", "in r²SCAN": {"guest's nearest atoms' distances, Å": {"Au": [2.74, 2.74, 2.75, 2.75], "Al": [2.97, 2.97, 2.97, 2.97, 2.97, 2.98]}, "guest's Bader charge, e": -0.15, "guest's Bader volume, Å³": 20.2, "guest's moment, μB": 0.0, "relaxation volume, Å³": 4.7, "those distances in the perfect crystal, Å": {"Au": [2.6, 2.6, 2.6, 2.6], "Al": [3.01, 3.01, 3.01, 3.01, 3.01, 3.01]}, "guest's distance from the site, Å": 0.0, "largest move of a host atom, Å": 0.14, "strain energy of the fixed cell, eV": 0.0, "atoms around the guest (x y z from it, Å)": "Au -1.58 1.59 -1.58; Au -1.58 -1.58 1.59; Au 1.59 -1.58 -1.58; Au 1.59 1.58 1.59; Al -2.97 0.00 0.00; Al 0.00 0.00 -2.97; Al 0.00 -2.97 0.00; Al 0.00 2.97 0.00; Al 0.00 0.00 2.97; Al 2.98 0.00 0.00"}}}, "compared": {"Au-rich": {"lowest of these sites": {"r²SCAN": "Al site", "PBEsol": "Al site", "RPBE": "Al site", "optB86b-vdW": "Al site"}, "each route's highest saddle over the guest on its lowest site, eV": {"by Al vacancies": {"r²SCAN": 2.12, "PBEsol": 2.1, "RPBE": 1.64, "optB86b-vdW": 1.9}}}, "Al-rich": {"lowest of these sites": {"r²SCAN": "Au site", "PBEsol": "Au site", "RPBE": "Au site", "optB86b-vdW": "Au site"}, "each route's highest saddle over the guest on its lowest site, eV": {"by Al vacancies": {"r²SCAN": 4.0, "PBEsol": 3.82, "RPBE": 3.02, "optB86b-vdW": 3.53}}}}, "run_times": ["r²SCAN relaxation of the perfect supercell, in our DFT code (96 atoms): 43 s on 16 vCPUs (AMD EPYC).", "r²SCAN single points at the full cutoff, on the fine mesh with a search for lower electronic states, and on the coarse mesh, in our DFT code, 3 runs (96 atoms): 24 to 25 s each on one H100.", "single points in PBEsol, RPBE, optB86b-vdW, in our DFT code, 3 runs (96 atoms): 9 to 11 s each on one H100.", "relaxations of a reference crystal or molecule in each functional, in our DFT code, 8 runs (1 to 3 atoms): 5 to 16 s each on 8 vCPUs (AMD EPYC, Intel Xeon).", "a search for single sites' forms with the learned potential PET-MAD-S 1.6, which only proposes structures, 2 runs (96 atoms): 57 to 81 s each on 4 vCPUs (Intel Xeon).", "r²SCAN relaxations of one site, in our DFT code, 2 runs (96 atoms): 42 to 63 s each on 8 vCPUs (AMD EPYC 9755, Intel Xeon Platinum 8488C)."]}